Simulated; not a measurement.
{"formula": "AgTaWO6", "space_group": "P-31c", "property": "effective masses", "method": {"name": "r²SCAN without spin–orbit coupling or phonons, as the bare bands' conductivity masses, averaged over each edge's carriers at 300 K", "program": "The DFT code and BoltzTraP2 26.3.1", "known_error": "In our tests against HSE06 with spin–orbit coupling, r²SCAN's mean masses were 8% off for the electrons of 12 semiconductors and 13% off for the holes of nine, which were mostly too light."}, "notes": ["A carrier's mass is the harmonic mean over directions.", "The distance to the next band is the least at one k-point, among the states within 0.1 eV of the edge.", "Spin–orbit coupling on its heavy atoms can change the masses markedly.", "Coordinates of k are in the reciprocal axes of the conventional cell.", "The remaining notes are on the crystal's structure and ground state.", "r²SCAN puts Cu's and Ag's filled d levels too high, so such a compound's gap is typically 0.8 to 1.5 eV too narrow, and can close."], "structure": {"cell": {"a": 5.239, "c": 10.028}, "sites": [["Ag", "2b", 0, 0, 0], ["Ta", "2c", "1/3", "2/3", 0.25], ["W", "2d", "2/3", "1/3", 0.25], ["O", "12i", 0.0089, 0.3867, 0.6428]], "relaxed_in": "r²SCAN", "starting_structure": "a calculated one from the Alexandria database"}, "values": {"electron_mass_mₑ": 2.3, "electron_masses_by_direction_mₑ": {"in the ab plane": 2.0, "along c": 3.0}, "electron_density_of_states_mass_mₑ": 3.5, "effective_density_of_conduction_states_at_300_K_per_cm3": 1.6e+20, "conduction_bottom_at": "near k = (0.66, −0.33, 0.47)", "distance_to_the_next_conduction_band_eV": 0.05, "hole_mass_mₑ": 1.3, "hole_masses_by_direction_mₑ": {"in the ab plane": 1.6, "along c": 0.88}, "hole_density_of_states_mass_mₑ": 3.0, "effective_density_of_valence_states_at_300_K_per_cm3": 1.3e+20, "valence_top_at": "M", "distance_to_the_next_valence_band_eV": 0.12}, "ground_state": {"method": "r²SCAN", "program": "dft", "energy_above_hull_meV_per_atom": 73, "magnetic_order": "none"}, "run_times": {"this_property": ["r²SCAN single point with band energies, 2 runs (18 atoms, 48 k-points): 7 s (bands at 1 k-point) and 13 s (bands at 35 k-points) on 4 vCPUs (AMD EPYC).", "r²SCAN single point with band energies, 4 runs (18 atoms, 48 k-points): from 11 s (bands at 212 k-points) to 21 s (bands at 320 k-points) on 16 vCPUs (AMD EPYC), summing to 73 s.", "BoltzTraP2, band interpolation and Boltzmann transport (18 atoms, 8 bands, 464 irreducible k-points): 8 s on 4 vCPUs (AMD EPYC).", "Together these used 21 vCPU-minutes."]}}